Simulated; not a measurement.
{"fragment": "SiH2I2", "formula": "SiH2I2", "covered_by": "Ti*, 24 in the cell, or 17.6 a nm²", "face": "C54-TiSi₂(111)", "about": "Part of a network of reactions for the thermal atomic layer deposition of TiSi2 on itself. The slab was cut from the crystal at rev-vdW-DF2's lattice (a = 4.805, b = 8.267, c = 8.541 Å), and is 6.9 Å thick, with its lowest 42% of atoms held and Si outermost. In rev-vdW-DF2 it had the lowest surface energy of 26 endings of 9 low-index faces that aren't polar, each in its smallest cell, at chemical potentials midway between those of the film's equilibria with its two neighbouring solids. In rev-vdW-DF2's tests of this slab with Cl, CO and an adatom, a finer k-mesh than the energies' moved an energy of adsorption by up to 0.01 eV (1.1%), a wider cell (where the site was the same) by 0.006 eV (0.5%), and more held layers by 0.04 eV (3.5%), where the percentages are of those energies' mean size. The film is taken to be this form of the crystal, though it may grow in another, or be amorphous.", "method": "Plane-wave PAW DFT in our DFT code. rev-vdW-DF2 made the structures and vibrations, from starts that learned potentials proposed, and r²SCAN+rVV10, optB88-vdW and RPBE are single points on those structures. optB88-vdW is close kin to rev-vdW-DF2, so their agreement shows little. RPBE has no dispersion, so it binds large fragments too weakly, to the slab and to each other. A star marks what is adsorbed. Energies are electronic, with no zero-point energy unless they say so. PET-MAD ran with D3 dispersion. The slab is Ti24Si48, with its lowest 30 atoms held, in a cell of 1.36 nm² by 30 Å, with a dipole correction. Its k-mesh is 2×2 shifted for structures and 3×3 for energies, which are extrapolated from a Gaussian smearing of 0.2 eV. Each energy had a search for lower electronic states. rev-vdW-DF2's also tested for a magnet, and the other methods have spin only where it found one. In a bond or a structure the slab's atoms are marked (s) and the layer's (l), and z is from the slab's highest atom under the layer alone. Atoms count as bonded within 1.22 times the sum of their covalent radii plus 0.1 Å, and hollows of different stacking aren't told apart. The layer serves as the surface. Its atoms stay near their places in the lowest arrangement found in which all touch the slab, and none of the slab's moves by over about 1.8 Å. Each energy is taken against that layer alone. Whatever the equation names is added to the whole layer. Whether such a layer would form, or last at a process's temperature, isn't tested here.", "the_layer_alone_in_rev-vdW-DF2": {"copies_by_their_bonds": {"Ti to 2 Si": 6, "Ti to 1 Si": 6, "Ti to 4 Si and 2 Ti": 6, "Ti to 3 Si and 1 Ti": 6}, "contacts_of_bonding_length_between_copies": {"Ti–Ti": 78}, "it_rebuilds_the_face": "It moves atoms of the slab by up to about 0.9 Å."}, "known_errors": ["Against 9 binding energies of H, O and small molecules on Ru, Rh and Ir, derived from measurements, the mean absolute error was 0.33 eV (29% of the mean size) in rev-vdW-DF2, 0.49 (43%) in r²SCAN+rVV10, 0.33 (29%) in optB88-vdW and 0.29 (25%) in RPBE. In rev-vdW-DF2, all of them were too strong. RPBE's error is mostly that of NH₃ and two alkanes, which it binds too weakly or not at all. In rev-vdW-DF2, 7 differences between them of over 0.2 eV (0.61 on average) were 25% off, and 100% had the right sign. So rev-vdW-DF2 missed our pass mark (0.2 eV and 25%, with differences under 50% off and 85% right in sign). Trends between faces are barely tested. No measured case had a halogen, a precursor or a large ligand, or was on Mo or a compound.", "That check is of clean faces. Among spectators only two values were checked, water's binding among O on Ru and CO's barrier to burning among O on Rh (with 0.44 of a layer, against the measured 0.5), and the mean absolute error was 0.18 eV (20% of the mean size) in rev-vdW-DF2, 0.33 (37%) in r²SCAN+rVV10, 0.18 (21%) in optB88-vdW and 0.27 (30%) in RPBE. These are too few for a pass.", "A lower arrangement may exist. A fragment that is no step's reactant has seldom had such a start.", "Of 161 random states and tops on covered faces, a search twice as long from another seed found one lower by over 0.1 eV for 29 (18%), by 1.12 eV at most, and only a higher one for 25. It found one for 1 of the 2 that had none.", "In 14 random cases with no spin in the narrower cells, VASP's r²SCAN+rVV10 gave the saddles' heights over their two ends within 0.008 eV of this program's on average (1.0% of their mean size), and 0.04 eV at worst."], "search": "The learned potential PET-MAD relaxed 112 starts, and then 64 changes to the lowest. The starts brought the free molecule down onto the layer, so a lower form may lie behind a barrier. Another learned potential relaxed the lowest again, with more starts. DFT relaxed 3 of the proposed structures.", "outcome": "No minimum was found in which it and the layer both stay whole. In rev-vdW-DF2 the lowest of the starts that broke gave 2 H* + 2 I* + Si*.", "run_times": ["a search for a fragment's layers with the learned potential PET-MAD (104 atoms): 3,936 s on 16 vCPUs (AMD EPYC).", "anneals by molecular dynamics, and relaxations with a learned potential, and not DFT (96 atoms): 111 s on one shared H100.", "relaxations with a learned potential, and not DFT, 2 runs (96 to 101 atoms): 1 to 37 s each on one shared H100.", "rev-vdW-DF2 relaxation of a slab in our DFT code, 7 runs (96 to 101 atoms): 233 to 3,570 s each on 16 vCPUs (AMD EPYC, Intel Xeon).", "rev-vdW-DF2 single point on a slab in our DFT code, with a search for lower electronic states, 3 runs (96 atoms): 366 to 1,410 s each on 16 vCPUs (AMD EPYC, Intel Xeon).", "a search for a fragment's poses with the learned potential PET-MAD (101 atoms): 1,051 s on 16 vCPUs (AMD EPYC).", "r²SCAN+rVV10 single point on a slab in our DFT code, with a search for lower electronic states (96 atoms): 1,316 s on 16 vCPUs (Intel Xeon).", "optB88-vdW single point on a slab in our DFT code, with a search for lower electronic states (96 atoms): 581 s on 16 vCPUs (Intel Xeon).", "RPBE single point on a slab in our DFT code, with a search for lower electronic states (96 atoms): 480 s on 16 vCPUs (Intel Xeon)."]}